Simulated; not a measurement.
{"formula": "NiB2S4O16", "space_group": "C2/c", "property": "Bader charges", "method": {"name": "r²SCAN+U (U = 2.4 eV on Ni), with Bader's analysis of the density", "program": "our DFT code", "known_error": "In our tests on over 100 crystals, our DFT code's and VASP's mean charges of an element differed by 0.01 e in the median, and by about 0.3 e at most, in perchlorates, where our DFT code's match a calculation with all the electrons."}, "notes": ["Sites are numbered by element in the order of the structure's list, and are given only where an element's atoms differ by 0.05 e or more.", "A Bader charge is not an oxidation state: in a salt it's usually smaller, and in an alloy it also counts how the atoms share the space.", "Our own script averages the atoms' charges, and gives any maximum of the density on a bond between two like atoms of a non-metal or metalloid to those atoms.", "The remaining notes are on the crystal's structure and ground state.", "In our tests on oxides of divalent Mn or Ni, the gap in r²SCAN with a U was mostly too narrow, by up to 1.8 eV.", "r²SCAN+U can choose the wrong magnetic order, or give one to a crystal that really has none."], "caution": "The crystal's structure or ground state is in some doubt; see the notes after the results.", "values": {"mean_charges_e": {"Ni": 1.53, "B": 2.46, "S": 4.09, "O": -1.43}, "charges_of_unlike_sites_e": {"O1": -1.35, "O2": -1.39, "O3": -1.4, "O4": -1.38, "O5": -1.47, "O6": -1.47, "O7": -1.47, "O8": -1.48}, "mean_basin_volumes_Å3": {"Ni": 8.7, "B": 1.1, "S": 3.5, "O": 15.2}}, "structure": {"cell": {"a": 17.352, "b": 5.306, "c": 14.43, "beta": 125.8}, "sites": [["Ni", "4e", 0, 0.0917, 0.25], ["B", "8f", 0.2317, 0.2249, 0.1249], ["S", "8f", 0.1308, 0.0733, 0.6685], ["S", "8f", 0.1339, 0.4149, 0.9066], ["O", "8f", 0.0753, 0.289, 0.6092], ["O", "8f", 0.0767, 0.3628, 0.3737], ["O", "8f", 0.0852, 0.1767, 0.8709], ["O", "8f", 0.0938, 0.1043, 0.21], ["O", "8f", 0.15, 0.072, 0.0923], ["O", "8f", 0.1956, 0.447, 0.8641], ["O", "8f", 0.2036, 0.4196, 0.0366], ["O", "8f", 0.2333, 0.1431, 0.7693]], "relaxed_in": "r²SCAN+U (U = 2.4 eV on Ni)", "starting_structure": "a calculated one from the Open Quantum Materials Database"}, "ground_state": {"method": "r²SCAN+U", "program": "our DFT code", "energy_above_hull_meV_per_atom": 0, "magnetic_order": "ferromagnetic", "kind_of_order_is_decided_in_this_method": false}, "notes_on_the_results": {"notes": ["The remaining notes are on the crystal's structure and ground state.", "The magnetic order is undecided, since the lowest states are too close to rank with confidence.", "The gap depends on the order: in r²SCAN+U and on the same k-points, another state, with opposed spins and no net moment, has a gap that is 0.12 eV wider."]}, "run_times": {"this_property": ["Our DFT code, r²SCAN+U single point with Bader charges (46 atoms, 120 k-points, spin-polarised): 2.3 min on 16 vCPUs (AMD EPYC)."]}}